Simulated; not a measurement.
{"formula": "FeBe12", "space_group": "I4/mmm", "property": "plasma frequency and Fermi velocity", "method": {"name": "r²SCAN", "program": "The DFT code and BoltzTraP2 26.3.1", "known_error": "In our tests on 28 metals, its plasma frequencies missed the measured ones by 13% in the median and were mostly too high, most of all in the magnets Fe and FeSn, at 1.7 and 2.6 times the measured."}, "notes": ["BoltzTraP2 interpolated the bands from 834 irreducible k-points. The sums over the Fermi surface are at 300 K, without spin–orbit coupling. The plasma frequency is Drude's, unscreened. All electrons are taken to have one mean free path λ, which isn't calculated. Correlations that make electrons heavier are left out.", "These are the figures of the magnetic order that is given, and can change much with that order.", "The remaining notes are on the crystal's structure and ground state.", "r²SCAN puts the magnetic metals Cr, Fe and Co too low in energy beside many of their compounds, so one that has been made can seem unstable, most of all where that element is among its competing phases.", "A non-collinear magnetic order, of which none was calculated, may be lower.", "r²SCAN can give a metal moments that are too large, or that the real one lacks, and can choose the wrong order."], "values": {"plasma_frequency_eV": 2.42, "rms_fermi_velocity_1e5_m_per_s": 3.06, "resistivity_times_mean_free_path_1e-16_ohm_m2": 28.3, "lowest_plasma_frequency_eV": 2.17, "highest_plasma_frequency_eV": 2.87, "resistivity_times_mean_free_path_along_best_axis_1e-16_ohm_m2": 21.0, "resistivity_times_mean_free_path_along_worst_axis_1e-16_ohm_m2": 34.3}, "structure": {"cell": {"a": 7.181, "c": 4.101}, "sites": [["Fe", "2a", 0, 0, 0], ["Be", "8f", 0.25, 0.25, 0.25], ["Be", "8i", 0.3457, 0, 0], ["Be", "8j", 0.2877, 0.5, 0]], "relaxed_in": "r²SCAN", "starting_structure": "a calculated one from the Materials Project"}, "ground_state": {"method": "r²SCAN", "program": "dft", "energy_above_hull_meV_per_atom": 45, "magnetic_order": "antiferromagnetic"}, "notes_on_the_results": {"notes": ["The plasma frequency is 2.17 eV in the ab plane and 2.87 along c, with a root mean square of 2.42. On their own k-mesh, these sums have 0.20 states per eV and atom at the Fermi level.", "The resistivity times λ is 34.3 × 10⁻¹⁶ Ω m² in the ab plane and 21.0 along c, with a harmonic mean of 28.3."]}, "run_times": {"this_property": ["r²SCAN single point with band energies, 10 runs (52 atoms, 6×6×6 k-mesh, spin-polarised): from 20 s (bands at 27 k-points) to 2.4 min (bands at 417 k-points) on 16 vCPUs (AMD EPYC), summing to 15 min.", "BoltzTraP2, band interpolation and Boltzmann transport, 5 runs (52 atoms, 20 bands): from 4 s (59 irreducible k-points) to 13 s (834 irreducible k-points) on 4 vCPUs (AMD EPYC), summing to 31 s.", "Together these used 4.2 vCPU-hours."]}}